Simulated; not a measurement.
{"formula": "GeN2I2", "space_group": "C2/m", "property": "relaxed structure and formation energy", "method": {"name": "r²SCAN+rVV10", "program": "dft", "known_error": "On layered crystals in our tests, it missed measured formation enthalpies by 0.08 eV per atom and volumes by 1.9% on average. Its competing phases and elements may have used any of our builds. Put on one zero, their energies agreed within 0.13 meV per atom in nine of ten, but about one magnetic run in fifty ended in another state."}, "notes": ["The values with spin–orbit coupling rest on a further run, with no atom moved. All the others leave it out.", "The hull is built from a list of measured and predicted phases of these elements, in the same method. Most of those were relaxed by a learned potential and then loosely by DFT, which in a few left the potential's cell as it was.", "Our list of phases has no other structure of this formula, so none was compared.", "The gap in r²SCAN+rVV10 is typically 20 to 30% too narrow, by our tests.", "With spin–orbit coupling a gap in r²SCAN+rVV10 is usually too narrow, so it needn't be nearer the real one than the gap without."], "structure": {"cell": {"a": 7.285, "b": 4.218, "c": 10.182, "beta": 97.7}, "sites": [["Ge", "2a", 0, 0, 0], ["N", "4i", 0.0627, 0, 0.4758], ["I", "4i", 0.3661, 0, 0.1737]], "relaxed_in": "r²SCAN+rVV10", "before_relaxation": {"source": "a calculated one from the Alexandria database", "space_group": "C2/m", "cell": {"a": 7.427, "b": 4.285, "c": 11.546, "beta": 92.53}, "sites": [["Ge", "2a", 0, 0, 0], ["N", "4i", 0.0574, 0, 0.4706], ["I", "4i", 0.3436, 0, 0.1518]]}}, "values": {"formation_energy_eV_per_atom": -0.188, "energy_above_hull_meV_per_atom": 26, "cohesive_energy_eV_per_atom": 3.5, "band_gap_eV": 2.41, "gap_is_direct": false, "least_direct_gap_eV": 2.76, "density_g_per_cm3": 3.8, "volume_Å3_per_atom": 31.01, "magnetic_order": "none", "formation_energy_with_spin_orbit_eV_per_atom": -0.18, "band_gap_with_spin_orbit_eV": 2.28, "least_direct_gap_with_spin_orbit_eV": 2.63, "dimensions_of_bonding": 2, "is_polar": false, "nearest_neighbours_Å": {"N–N": 1.09, "Ge–I": 3.0}, "neighbours": {"Ge": "6 I at 3.00 Å [GeI₆ octahedron]", "N": "1 N at 1.09 Å", "I": "3 Ge at 3.00 Å"}, "lowest_mixture_of_other_formulas": [{"formula": "GeI4", "space_group": "Pa-3", "share_of_atoms": 0.5, "formation_energy_eV_per_atom": -0.298, "structure_is_from": "the Materials Project"}, {"formula": "N2", "space_group": "P4_2/mnm", "share_of_atoms": 0.267, "formation_energy_eV_per_atom": -0.047, "structure_is_from": "the Materials Project"}, {"formula": "Ge3N4", "space_group": "P6_3/m", "share_of_atoms": 0.233, "formation_energy_eV_per_atom": -0.226, "structure_is_from": "the Materials Project"}], "energy_above_that_mixture_meV_per_atom": 26}, "notes_on_the_results": {"notes": ["DFT reaches this structure both by itself and after a learned potential has taken the relaxation's first steps. No distortion of lower symmetry was looked for, except any that an order of spins or orbitals brings, so the crystal may be unstable against one.", "Through its 6 I, Ge shares edges with 6 Ge. That count leaves out N.", "The strongest bonds, judged by their lengths, form layers and separate N₂ groups, and the shortest contact between those is N–N at 3.43 Å. That joins two of one kind of part, and not parts of different kinds.", "The formation energy is relative to diamond Ge, N₂ molecules and solid I₂.", "No moments survive from a start with parallel spins.", "The band gap is indirect, from a point near k = (0, 0.2, 0.02) to the zone-boundary point k = (0, 0, 0.5). The least direct gap lies at a point near k = (0.14, 0.13, 0.23). Here k is in the reciprocal axes of the conventional cell."]}, "run_times": {"relaxation_and_ground_state": ["The learned potential PET-MAD, first guess at the structure, which DFT may not use (5 atoms): 9 s on 4 vCPUs (AMD EPYC).", "r²SCAN+rVV10 single point, 3 runs (5 atoms): from 5 s (42 k-points) to 12 s (60 k-points, spin-polarised) on 4 vCPUs (Intel Xeon), summing to 27 s.", "r²SCAN+rVV10 relaxation, 4 runs (5 atoms): from 13 s (36 k-points, 7 steps) to 17 s (42 k-points, 6 steps) on 4 vCPUs (Intel Xeon), summing to 62 s.", "r²SCAN+rVV10 relaxation (5 atoms, 243 k-points, 3 steps): 20 s on 16 vCPUs (Intel Xeon).", "r²SCAN+rVV10 single point with band energies, 4 runs (5 atoms, 72 k-points): from 10 s (bands at 60 k-points) to 18 s (bands at 101 k-points) on 4 vCPUs (Intel Xeon), summing to 53 s.", "r²SCAN+rVV10+SOC single point with band energies (5 atoms, 42 k-points, bands at 13 k-points): 11 s on 4 vCPUs (Intel Xeon).", "r²SCAN+rVV10+SOC single point with band energies (5 atoms, 42 k-points, with a search for the band edges over many further k-points): 29 s on 16 vCPUs (Intel Xeon).", "Together these used 24 vCPU-minutes."]}}